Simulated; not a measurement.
{"formula": "Ba2BS6", "space_group": "P2_1/c", "property": "effective masses", "method": {"name": "r²SCAN+rVV10 without spin–orbit coupling or phonons, as the bare bands' conductivity masses, averaged over each edge's carriers at 300 K", "program": "The DFT code and BoltzTraP2 26.3.1"}, "notes": ["A carrier's mass is the harmonic mean over directions.", "The distance to the next band is the least at one k-point, among the states within 0.1 eV of the edge.", "Coordinates of k are in the reciprocal axes of the conventional cell.", "The remaining notes are on the crystal's structure and ground state.", "The gap in r²SCAN+rVV10 is typically 20 to 30% too narrow, by our tests."], "caution": "Some of these results are doubtful; see the notes after them.", "structure": {"cell": {"a": 9.151, "b": 13.025, "c": 16.758, "beta": 115.18}, "sites": [["Ba", "4e", 0.0018, 0.2134, 0.2229], ["Ba", "4e", 0.1779, 0.0285, 0.6255], ["Ba", "4e", 0.3285, 0.5272, 0.6587], ["Ba", "4e", 0.4644, 0.2504, 0.5105], ["B", "4e", 0.2151, 0.0163, 0.4182], ["B", "4e", 0.4016, 0.2489, 0.7422], ["S", "4e", 0.0405, 0.5576, 0.7135], ["S", "4e", 0.0971, 0.0991, 0.9157], ["S", "4e", 0.1064, 0.1303, 0.4251], ["S", "4e", 0.1913, 0.6102, 0.9521], ["S", "4e", 0.2159, 0.64, 0.4791], ["S", "4e", 0.2564, 0.2172, 0.1326], ["S", "4e", 0.2929, 0.0023, 0.9592], ["S", "4e", 0.344, 0.62, 0.2975], ["S", "4e", 0.3499, 0.1621, 0.8101], ["S", "4e", 0.359, 0.0553, 0.3741], ["S", "4e", 0.3875, 0.7085, 0.2057], ["S", "4e", 0.4793, 0.5718, 0.8591]], "relaxed_in": "r²SCAN+rVV10", "starting_structure": "a measured one from the Crystallography Open Database"}, "values": {"electron_mass_mₑ": 4.5, "electron_masses_by_direction_mₑ": {"along b": 1.9, "at 2° from a": 9.7, "at 2° from the normal to the ab plane": 22}, "electron_density_of_states_mass_mₑ": 5.8, "effective_density_of_conduction_states_at_300_K_per_cm3": 3.5e+20, "conduction_bottom_at": "Γ", "distance_to_the_next_conduction_band_eV": 0.0, "hole_mass_mₑ": 5.6, "hole_masses_by_direction_mₑ": {"at 5° from c": 3.6, "along b": 7.3, "at 5° from the normal to the bc plane": 8.5}, "hole_density_of_states_mass_mₑ": 7.2, "effective_density_of_valence_states_at_300_K_per_cm3": 4.9e+20, "valence_top_at": "near k = (0.33, 0.11, 0)", "distance_to_the_next_valence_band_eV": 0.0}, "ground_state": {"method": "r²SCAN+rVV10", "program": "dft", "energy_above_hull_meV_per_atom": 6, "magnetic_order": "none"}, "notes_on_the_results": {"notes": ["Two bands meet at the conduction bottom."], "on_the_method": {"known_error": "We have no test on bands as narrow as its electrons' and holes', whose masses depend strongly on the functional, and whose real carriers often hop as small polarons."}}, "run_times": {"this_property": ["r²SCAN+rVV10 single point with band energies, 6 runs (72 atoms, 6 k-points): from 27 s (bands at 1 k-point) to 10 min (bands at 320 k-points) on 16 vCPUs (AMD EPYC), summing to 31 min.", "BoltzTraP2, band interpolation and Boltzmann transport (72 atoms, 22 bands, 344 irreducible k-points): 3 s on 4 vCPUs (Intel Xeon).", "Together these used 8.2 vCPU-hours."]}}